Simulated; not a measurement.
{"formula": "Nb2Au3", "space_group": "I4/mmm", "property": "Bader charges", "method": {"name": "r²SCAN, with Bader's analysis of the density", "program": "our DFT code", "known_error": "In our tests on over 100 crystals, our DFT code's and VASP's mean charges of an element differed by 0.01 e in the median, and by about 0.3 e at most, in perchlorates, where our DFT code's match a calculation with all the electrons."}, "notes": ["Sites are numbered by element in the order of the structure's list, and are given only where an element's atoms differ by 0.05 e or more.", "A Bader charge is not an oxidation state: in a salt it's usually smaller, and in an alloy it also counts how the atoms share the space.", "Our own script averages the atoms' charges, and gives any maximum of the density on a bond between two like atoms of a non-metal or metalloid to those atoms.", "Electrons between the atoms, as in an electride, count as an atom's unless the density has a maximum there.", "The values leave out spin–orbit coupling."], "structure": {"cell": {"a": 2.909, "c": 20.624}, "sites": [["Nb", "4e", 0, 0, 0.3998], ["Au", "2a", 0, 0, 0], ["Au", "4e", 0, 0, 0.1974]], "relaxed_in": "r²SCAN", "starting_structure": "a calculated one from the Alexandria database"}, "values": {"mean_charges_e": {"Nb": 1.09, "Au": -0.72}, "charges_of_unlike_sites_e": {"Au1": -1.04, "Au2": -0.57}, "mean_basin_volumes_Å3": {"Nb": 14.3, "Au": 19.5}}, "ground_state": {"method": "r²SCAN", "program": "our DFT code", "energy_above_hull_meV_per_atom": 35, "magnetic_order": "none"}, "run_times": {"this_property": ["Our DFT code, r²SCAN single point with Bader charges (5 atoms, 1,152 k-points): 15 s on 4 vCPUs (AMD EPYC)."]}}